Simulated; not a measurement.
{"formula": "Sr4Hf3O10", "space_group": "I4/mmm", "property": "Raman spectrum", "method": {"name": "harmonic modes at Γ, from force constants, Born charges and Raman tensors by perturbation theory in r²SCAN, with Placzek's formula for a powder's areas at 532 nm and 300 K, off resonance", "program": "The DFT code, with our own scripts for the modes, their symmetries and their areas", "known_error": "In our tests on 40 insulators, half of 110 measured Raman lines were met within 1.4%, and nine in ten within 7%; the line of largest area was the one that is measured strongest in 8 of 10 crystals (whose spectra we took from memory), and no efficiency was set against a measured one."}, "notes": ["Strongest means of largest area. Widths aren't calculated, and a narrow line may stand taller.", "Only a few kinds of bond are examined in naming a mode's motion, so it may also stretch others.", "Wavevectors q are in the reciprocal axes of the conventional cell.", "The values leave out spin–orbit coupling.", "The remaining notes are on the crystal's structure and ground state.", "The gap in r²SCAN is typically 20 to 30% too narrow, by our tests."], "caution": "Some of these results are doubtful; see the notes after them.", "values": {"lines_allowed_by_symmetry": 14, "strongest_line_cm-1": 86, "strongest_line_percent_of_area": 40, "strongest_line_efficiency_1e-9_per_cm_per_sr": 30, "total_efficiency_1e-9_per_cm_per_sr": 74, "lines": [{"frequency_cm-1": 45, "symmetry": "Eg", "area_percent_of_strongest": null, "kinetic_energy_and_motion": "Sr 77%, Hf 20%"}, {"frequency_cm-1": 58, "symmetry": "Eg", "area_percent_of_strongest": 6, "kinetic_energy_and_motion": "Sr 67%, Hf 20%"}, {"frequency_cm-1": 86, "symmetry": "Eg", "area_percent_of_strongest": 100, "kinetic_energy_and_motion": "Sr 37%, O 33%, Hf 30%"}, {"frequency_cm-1": 122, "symmetry": "A1g", "area_percent_of_strongest": "<1", "kinetic_energy_and_motion": "Hf 63%, Sr 22%"}, {"frequency_cm-1": 145, "symmetry": "A1g", "area_percent_of_strongest": 10, "kinetic_energy_and_motion": "Sr 77%, Hf 22%"}, {"frequency_cm-1": 188, "symmetry": "Eg", "area_percent_of_strongest": "<1", "kinetic_energy_and_motion": "O 91%"}, {"frequency_cm-1": 190, "symmetry": "A1g", "area_percent_of_strongest": 5, "kinetic_energy_and_motion": "Sr 98%"}, {"frequency_cm-1": 207, "symmetry": "Eg", "area_percent_of_strongest": 33, "kinetic_energy_and_motion": "O 66%, Hf 21%"}, {"frequency_cm-1": 212, "symmetry": "B1g", "area_percent_of_strongest": "<1", "kinetic_energy_and_motion": "O 100%"}, {"frequency_cm-1": 248, "symmetry": "Eg", "area_percent_of_strongest": 3, "kinetic_energy_and_motion": "O 96%"}, {"frequency_cm-1": 392, "symmetry": "A1g", "area_percent_of_strongest": 10, "kinetic_energy_and_motion": "O 88%"}, {"frequency_cm-1": 593, "symmetry": "Eg", "area_percent_of_strongest": "<1", "kinetic_energy_and_motion": "O 98%; stretches Hf–O"}, {"frequency_cm-1": 612, "symmetry": "A1g", "area_percent_of_strongest": 81, "kinetic_energy_and_motion": "O 95%; stretches Hf–O"}, {"frequency_cm-1": 776, "symmetry": "A1g", "area_percent_of_strongest": 2, "kinetic_energy_and_motion": "O 98%; stretches Hf–O"}], "optical_modes_by_where_symmetry_allows_them": {"Raman": "6A1g + B1g + 7Eg", "infrared": "7A2u + 9Eu", "neither Raman nor infrared": "2B2u"}, "mean_electronic_permittivity": 3.94}, "structure": {"cell": {"a": 4.112, "c": 29.121}, "sites": [["Sr", "4e", 0, 0, 0.2957], ["Sr", "4e", 0, 0, 0.4303], ["Hf", "2a", 0, 0, 0], ["Hf", "4e", 0, 0, 0.1424], ["O", "4c", 0, 0.5, 0], ["O", "4e", 0, 0, 0.0708], ["O", "4e", 0, 0, 0.2132], ["O", "8g", 0, 0.5, 0.1409]], "relaxed_in": "r²SCAN", "starting_structure": "a calculated one from the Materials Cloud three-dimensional crystals database, as copied in the data set Massive Atomic Diversity"}, "ground_state": {"method": "r²SCAN", "program": "dft", "energy_above_hull_meV_per_atom": 30, "magnetic_order": "none"}, "notes_on_the_results": {"notes": ["Its lines under 50 cm⁻¹ aren't counted among the strongest, in the shares or in the efficiencies. They lie close to the laser's own line, and their areas go nearly as the inverse square of an unsure frequency. As calculated, and in percent of the strongest line above 50 cm⁻¹, the area is 40 at 45 cm⁻¹.", "The line at 612 cm⁻¹ is 81% as strong as the strongest, so a small error could make them change places.", "The polar mode at 29 cm⁻¹ is so soft that a small error in the forces would move it far.", "Its harmonic spectrum, by frozen waves, has a mode of 167i cm⁻¹ at q = (1/2, 1/2, 1/2), so the crystal may distort at 0 K, and all of this is for the undistorted structure.", "The remaining notes are on the crystal's structure and ground state.", "Another structure of this formula, one from the Materials Project in space group Cmce, lies 20 meV per atom below the crystal."]}, "run_times": {"this_property": ["r²SCAN DFPT Γ-point phonons, permittivity and Born charges with their ground state (17 atoms, 49 k-points, further k-points of its own for the field's response): 44 s on 16 vCPUs (AMD EPYC).", "r²SCAN DFPT Raman tensors and χ⁽²⁾ with their ground state (17 atoms, 4×4×4 k-mesh, 6×6×6 k-mesh for the density and further k-points of its own for the field's response): 98 s on 16 vCPUs (AMD EPYC).", "Together these used 38 vCPU-minutes."]}}